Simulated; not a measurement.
{"fragment": "Rh(hfac)", "formula": "RhC5HO2F6", "abbreviations": {"hfac": "hexafluoroacetylacetonate, C5HO2F6"}, "face": "Rh(211)", "about": "Part of a network of reactions for the thermal atomic layer deposition of Rh on itself. The slab was cut from the crystal at rev-vdW-DF2's lattice (a = 3.811 Å), and is 8.4 Å thick, with its lowest 50% of atoms held. It has (111) terraces three atoms wide, between (100) steps. In rev-vdW-DF2's tests of this slab with Cl, CO and an adatom, a finer k-mesh than the energies' moved an energy of adsorption by up to 0.02 eV (1.3%), a wider cell (where the site was the same) by 0.006 eV (0.4%), and more held layers by 0.03 eV (1.7%), where the percentages are of those energies' mean size. The clean slab has no moment in rev-vdW-DF2, but r²SCAN+rVV10 has a magnetic state that is 2 meV an atom lower, which isn't used.", "method": "Plane-wave PAW DFT. rev-vdW-DF2 made the structures and vibrations, from starts that learned potentials proposed, and r²SCAN+rVV10, optB88-vdW and RPBE are single points on those structures. optB88-vdW is close kin to rev-vdW-DF2, so their agreement shows little, and RPBE has no dispersion, so it binds large fragments too weakly. A star marks what is adsorbed. Each fragment is alone in its cell on a clean face, where a film that grows is crowded and rough. Energies are electronic, with no zero-point energy unless they say so. The slab is Rh120, with its lowest 60 atoms held, in a cell of 1.78 nm² by 25 Å, with a dipole correction. Its k-mesh is 2×2 shifted for structures and 2×2 shifted for energies, which are extrapolated from a Gaussian smearing of 0.2 eV. Each energy had a search for lower electronic states. rev-vdW-DF2's also tested for a magnet, and the other methods have spin only where it found one. Free molecules and solids were relaxed in rev-vdW-DF2 too, in cells and meshes of their own, and each method has one cutoff for them and the slab. Atoms count as bonded within 1.22 times the sum of their covalent radii plus 0.1 Å, and hollows of different stacking aren't told apart. Wavenumbers are with the slab held still, so by the reduced mass the stretch of a bond to one of its atoms is too low, by up to about half where that atom is much the lighter.", "search": "The learned potential PET-MAD relaxed 112 starts, which were made by docking it at random sites. It then tried 96 changes to the lowest. Another learned potential relaxed 144 more starts. DFT relaxed 4 of the proposed structures.", "known_errors": ["Against 9 binding energies of H, O and small molecules on Ru, Rh and Ir, derived from measurements, the mean absolute error was 0.33 eV (29% of the mean size) in rev-vdW-DF2, 0.49 (43%) in r²SCAN+rVV10, 0.33 (29%) in optB88-vdW and 0.29 (25%) in RPBE. In rev-vdW-DF2, all of them were too strong. RPBE's error is mostly that of NH₃ and two alkanes, which it binds too weakly or not at all. In rev-vdW-DF2, 7 differences between them of over 0.2 eV (0.61 on average) were 25% off, and 100% had the right sign. So rev-vdW-DF2 missed our pass mark (0.2 eV and 25%, with differences under 50% off and 85% right in sign). Trends between faces are barely tested. No measured case had a halogen, a precursor or a large ligand, or was on Mo or a compound.", "In all 26 whole reactions that were checked against tabulated enthalpies (of metal halides, carbonyls and RuO₄), all four methods put the way from the gaseous precursor to the film too far uphill, by a mean 1.6 to 1.9 eV a molecule (47% to 57% of the mean size). Their spread doesn't show this error, and how it's shared among the steps is unknown.", "A random 75 early fragments were searched again, about three times as hard and from another seed. In rev-vdW-DF2 that found a state over 0.1 eV lower (3% of a mean formation energy) in 6 of them, by at most 0.8 eV. The larger ones among them had had about 50 to 65 starts on PET-MAD, where later ones have 112."], "first_starts_that_became_something_else_on_PET-MAD": {"Rh(CF3C(O)CC(CF3)O)* + H*": 3, "Rh(CF2C(O)CHC(CF3)O)* + F*": 2, "RhH(CF3C(O)CC(CF3)O)*": 1}, "formation_energy_eV": {"reaction": "Rh(solid) + 2 H2O(g) + 5 CH4(g) + 6 HF(g) → Rh(hfac)* + 14.5 H2(g)", "rev-vdW-DF2": 8.38, "r²SCAN+rVV10": 8.67, "optB88-vdW": 8.01, "RPBE": 11.47, "range": "3.46 eV, 38% of their mean size (0.66 eV without RPBE)", "signs": "agree"}, "in_rev-vdW-DF2": {"bonded": "Rh to 5 Rh; O to 1 Rh; C to 1 Rh (×2)", "bonds_to_the_slab_Å": {"Rh1–Rh(s)": [2.54, 2.6, 2.61, 2.62, 2.75], "O2–Rh(s)": [2.18], "C3–Rh(s)": [2.1], "C4–Rh(s)": [2.21]}, "own_bonds_Å": {"Rh1–O2": 2.19, "O2–C3": 1.36, "C3–C4": 1.46, "C4–C6": 1.43, "Rh1–O7": 2.08, "C6–O7": 1.26, "C6–C8": 1.54, "C8–F9": 1.35, "C8–F10": 1.34, "C8–F11": 1.36, "C3–C12": 1.53, "C12–F13": 1.36, "C12–F14": 1.35, "C12–F15": 1.35}, "bader_charge_e": -0.51, "bader_charges_e": {"Rh1": 0.39, "O2": -0.96, "C3": 0.54, "C4": -0.1, "C6": 0.84, "O7": -1.04, "C8": 1.76, "F9": -0.61, "F10": -0.63, "F11": -0.64, "C12": 1.75, "F13": -0.61, "F14": -0.64, "F15": -0.64}, "work_function_eV": {"clean": 5.14, "with_it": 5.34}, "d_band_centre_of_the_bonded_atoms_when_clean_eV": -1.76, "largest_move_of_a_slab_atom_Å": 0.15, "wavenumbers_cm-1": "29 38 39 49 54 67 95 115 135 156 158 201 205 230 232 267 314 353 358 373 441 470 485 502 550 560 628 658 683 715 770 831 871 1001 1061 1071 1077 1111 1118 1177 1215 1233 1412 1475 3093", "poses_and_their_eV_above_it_on_the_structures_mesh": [["Rh to 5 Rh; O to 1 Rh; C to 1 Rh (×2)", 0.0], ["Rh to 5 Rh; C to 1 Rh (×2); O to 1 Rh", 0.02], ["Rh to 5 Rh; O to 1 Rh (×2); C to 1 Rh (×3)", 0.05], ["Rh to 5 Rh; C to 1 Rh (×2); C to 2 Rh", 0.33]], "structure_Å": "Rh1 0.00 0.00 0.76; O2 -1.78 0.12 2.04; C3 -2.29 -1.14 2.07; C4 -1.49 -2.34 2.27; H5 -2.01 -3.21 2.67; C6 -0.06 -2.35 2.41; O7 0.74 -1.43 2.09; C8 0.60 -3.56 3.10; F9 0.74 -3.31 4.42; F10 1.81 -3.82 2.58; F11 -0.16 -4.68 2.98; C12 -3.67 -1.19 2.74; F13 -3.54 -0.96 4.07; F14 -4.52 -0.26 2.26; F15 -4.26 -2.40 2.60; Rh(s) -0.22 1.28 -1.42; Rh(s) 0.32 -1.41 -1.41; Rh(s) 2.15 0.36 -0.66; Rh(s) -2.38 0.87 0.07; Rh(s) -1.91 -1.89 0.14"}, "run_times": ["a search for a fragment's poses with the learned potential PET-MAD (135 atoms): 1,429 s on 16 vCPUs (AMD EPYC).", "relaxations with a learned potential, and not DFT (135 atoms): 44 s on one shared H100.", "rev-vdW-DF2 relaxation of a slab, 5 runs (120 to 135 atoms): 124 to 767 s each on 16 vCPUs (AMD EPYC).", "rev-vdW-DF2 single point on a slab, with a search for lower electronic states, 3 runs (120 to 135 atoms): 351 to 678 s each on 16 vCPUs (AMD EPYC, Intel Xeon).", "r²SCAN+rVV10 single point on a slab, with a search for lower electronic states, 2 runs (120 to 135 atoms): 295 to 358 s each on 16 vCPUs (AMD EPYC).", "optB88-vdW single point on a slab, with a search for lower electronic states, 2 runs (120 to 135 atoms): 85 to 367 s each on 16 vCPUs (AMD EPYC, Intel Xeon).", "RPBE single point on a slab, with a search for lower electronic states, 2 runs (120 to 135 atoms): 168 to 174 s each on 16 vCPUs (Intel Xeon).", "rev-vdW-DF2 force constants of an adsorbate by finite differences in the DFT code, 3 runs (135 atoms): 1,758 to 5,113 s each on 16 vCPUs (AMD EPYC, Intel Xeon)."]}